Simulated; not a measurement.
{"formula": "FeSi3", "space_group": "P2_1/m", "property": "Bader charges", "method": {"name": "r²SCAN, with Bader's analysis of the density", "program": "our DFT code", "known_error": "In our tests on over 100 crystals, our DFT code's and VASP's mean charges of an element differed by 0.01 e in the median, and by about 0.3 e at most, in perchlorates, where our DFT code's match a calculation with all the electrons."}, "notes": ["Sites are numbered by element in the order of the structure's list, and are given only where an element's atoms differ by 0.05 e or more.", "A Bader charge is not an oxidation state: in a salt it's usually smaller, and in an alloy it also counts how the atoms share the space.", "Our own script averages the atoms' charges, and gives any maximum of the density on a bond between two like atoms of a non-metal or metalloid to those atoms.", "Electrons between the atoms, as in an electride, count as an atom's unless the density has a maximum there.", "The remaining notes are on the crystal's structure and ground state.", "r²SCAN puts the magnetic metals Cr, Fe and Co too low in energy beside many of their compounds, so one that has been made can seem unstable, most of all where that element is among its competing phases."], "values": {"mean_charges_e": {"Fe": -0.69, "Si": 0.23}, "charges_of_unlike_sites_e": {"Si1": 0.22, "Si2": 0.15, "Si3": 0.31}, "mean_basin_volumes_Å3": {"Fe": 12.0, "Si": 14.2}}, "structure": {"cell": {"a": 4.457, "b": 3.864, "c": 6.332, "beta": 92.26}, "sites": [["Fe", "2e", 0.149, 0.25, 0.1064], ["Si", "2e", 0.0131, 0.25, 0.7363], ["Si", "2e", 0.3468, 0.25, 0.4491], ["Si", "2e", 0.6493, 0.25, 0.052]], "relaxed_in": "r²SCAN", "starting_structure": "a calculated one from the Alexandria database"}, "ground_state": {"method": "r²SCAN", "program": "our DFT code", "energy_above_hull_meV_per_atom": 127, "magnetic_order": "none"}, "run_times": {"this_property": ["Our DFT code, r²SCAN single point with Bader charges (8 atoms, 840 k-points): 17 s on 16 vCPUs (AMD EPYC)."]}}